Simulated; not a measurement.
{"formula": "EuHgSnS4", "space_group": "Ama2", "property": "refractive index and optical absorption", "method": {"name": "r²SCAN+rVV10 by independent particles, moved to HSE06's gap, without excitons, local fields, phonons or spin–orbit coupling", "program": "dft", "known_error": "In our test on PbTe, whose gap spin–orbit coupling nearly closes, this method falsely made it a solar cell of 28% efficiency."}, "notes": ["Spin–orbit coupling, which is left out, may change the gap and this spectrum.", "The onsets share the error of HSE06's gap. In our tests on three rock-salt chalcogenides of divalent europium, HSE06's gap was 1 to 1.5 eV narrower than the measured one, and we have no test on its other compounds.", "The remaining notes are on the crystal's structure and ground state.", "r²SCAN can make the volume of a compound of divalent Eu 5% too small.", "r²SCAN puts europium's filled 4f states too high, so the real gap may be much wider than r²SCAN's.", "The ground state's band edges weren't searched for again with spin–orbit coupling, so its gap with that may be too wide. The ground state's two gaps alone don't show whether spin–orbit coupling has inverted the bands.", "With spin–orbit coupling a gap in r²SCAN+rVV10 is usually too narrow, unless the bands are inverted, so it needn't be nearer the real one than the gap without.", "r²SCAN+rVV10 can choose the wrong magnetic order, or give one to a crystal that really has none."], "caution": "Some of these results are doubtful; see the notes after them.", "values": {"refractive_index_at_long_wavelengths": 2.65, "electronic_permittivity": 7.01, "refractive_index_at_589_nm": 2.53, "refractive_index_at_589_nm_by_polarisation": {"along a": 2.3, "along b": 2.43, "along c": 2.83}, "birefringence_at_long_wavelengths": 0.347, "birefringence_at_589_nm": 0.535, "abbe_number": null, "onset_of_direct_absorption_at_1_per_μm_eV": 1.65, "onset_above_band_gap_eV": 0.06, "onset_of_direct_absorption_at_10_per_μm_eV": 1.76, "direct_absorption_at_589_nm_per_μm": 16, "efficiency_of_an_ideal_solar_cell_0.5_μm_thick_by_direct_absorption_percent": 28.7}, "structure": {"cell": {"a": 10.251, "b": 10.302, "c": 6.617}, "sites": [["Eu", "4a", 0, 0, 0], ["Hg", "4b", 0.25, 0.176, 0.4616], ["Sn", "4b", 0.25, 0.2886, 0.9905], ["S", "4b", 0.25, 0.0832, 0.8024], ["S", "4b", 0.25, 0.4468, 0.7313], ["S", "8c", 0.0678, 0.2663, 0.2198]], "relaxed_in": "r²SCAN+rVV10", "starting_structure": "a calculated one from the Open Quantum Materials Database"}, "ground_state": {"method": "r²SCAN+rVV10", "program": "dft", "energy_above_hull_meV_per_atom": 62, "magnetic_order": "antiferromagnetic"}, "notes_on_the_results": {"notes": ["Spin–orbit coupling takes much of r²SCAN+rVV10's gap, so this spectrum, which lacks it, may be far from the real one.", "Every transition is moved up by 1.40 eV, which makes the least direct gap 1.60 eV, as in HSE06. That is also its band gap, to within 0.02 eV.", "The transition across r²SCAN+rVV10's least direct gap is weak: its Kane energy 2|p|²/m is 0.03 eV, as a mean over polarisations (0.04 along a, 0.01 along b and 0.05 along c). Several states lie at each end, and the Kane energy is summed over those at one end. The first transition at that point whose mean Kane energy is 1 eV or more lies 2.09 eV higher.", "The polarisations' onsets lie close together: their spread, from where one reaches 1 per μm to where all do, is 0.05 eV.", "Up to 9 eV, the mean ε₂, smoothed, has peaks of 5.7 at 1.9 eV, 9.0 at 5.2 eV and 8.4 at 7.2 eV.", "Light of 589 nm lies above the direct gap, so the index there is the real part of a complex one, which we haven't tested and which can change fast with the wavelength. The mean index doesn't rise from 656 nm to 486, where it is 3.03 and 2.22, so it has no Abbe number.", "Sunlight (AM1.5G) offers 25.8 mA/cm² above the band gap of 1.59 eV, of which a film 500 nm thick on a mirror, with no reflection at its front, absorbs 24.1. With only the radiative loss of a perfect absorber with that gap, a film's efficiency would be 28.7%. That is as uncertain as the absorption near the edge.", "The shift exceeds the gap that it corrects, so the strength of the absorption near the edge is uncertain. Where that absorption is strong, the index is uncertain too, even at long wavelengths. In a magnet one shift for all transitions is crude, and those within an ion's own shell, which colour many such crystals, are missing. If p, d or f levels of Hg form a band edge, spin–orbit coupling mixes them, which can brighten a weak or forbidden transition, though not one that parity forbids. r²SCAN+rVV10 misplaces the f levels of Eu, so the transitions from or to them are unreliable."]}, "run_times": {"this_property": ["HSE06 single point with band energies (28 atoms, 12 k-points, bands at 11 k-points, spin-polarised): 3.5 min on 32 vCPUs (AMD EPYC).", "r²SCAN+rVV10 single point with independent-particle optics, 2 runs (28 atoms, 72 k-points, spin-polarised): 2.6 min (1 k-point for the optics, 83 empty bands) and 94 min (175 empty bands) on 16 vCPUs (AMD EPYC).", "Together these used 28 vCPU-hours."]}}